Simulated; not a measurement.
{"material": "amorphous Si₆₂B₁₇Y₁₁Al₁₀ oxynitride with 20% N", "nominal_atomic_percent": {"Al": 3.78, "B": 6.43, "N": 12.44, "O": 49.76, "Si": 23.44, "Y": 4.16}, "how_its_cells_were_made": "The learned potential PET-MAD-S 1.6 cooled 6 melts of about 100 atoms (starting temperature 4000 to 4300 K) at 110 to 120 K/ps, with its pressure corrected to DFT's, to 45% of their starting temperature, and then to 300 K in a few ps. VASP, in r²SCAN+rVV10 without spin, then relaxed each glass's atoms and volume at 0 K. Springs kept the hot anions from pairing. So fast a quench leaves more disorder than a real glass has, and the composition may really crystallise or unmix.", "caution": "Some of these results are doubtful; see the notes after them.", "cells": 6, "density": {"method": "The volume that VASP's r²SCAN+rVV10 gave after the learned potential's quench.", "known_error": "It was 4% from the measured density (root mean square) in 45 oxide glasses and dense films.", "g_per_cm3": 2.83}, "thermal_conductivity": {"method": "Calculated by the harmonic theory of Allen and Feldman, in r²SCAN+rVV10 without spin, by our plane-wave PAW DFT code. That relaxed each cell's atoms again at its volume, to 0.003 eV/Å, and found its force constants by perturbation theory, at 500 eV and Γ. They were interpolated to 4×4×4 wavevectors, with the long-ranged forces of the Born charges. A mode's diffusivity sums its couplings to the others by the heat flux, and we gave that sum's delta function a Gaussian's standard deviation of 1.5 to 1.6 meV, which is four spacings of the lower half of the modes. The modes have Bose–Einstein statistics, and the structure is frozen at every temperature. Anharmonicity, the long free paths of sound waves, any electrons' heat and a film's interfaces are left out.", "known_error": "It usually reads low, and it failed its check on films. For about 55 bulk oxide glasses at room temperature, it gave a median 0.8 of the measured value, and 0.65 to 1.1 for eight in ten. About a quarter of those were measured as diffusivities, which we multiplied by our own heat capacities. For 19 oxide and nitride films the median was 0.8 too, but that range was 0.5 to 1.6, and it predicted the changes between one laboratory's films no better than assuming none. In–Zn and In–Ga–Zn oxides read 0.45 to 0.75, and no oxide of Hf or Zr could be checked. Other temperatures are nearly unchecked, and the cold values can be much lower still, as Si₃N₄'s was at 100 K.", "numerical_tests": "In tests on three to fourteen oxide cells each, other k-points, a higher cutoff or HSE06 moved the value at 300 K by under 2%. Twice the atoms moved Al₂O₃'s by 2%, and SiO₂'s by −1 ± 8%. VASP's force constants, with our own sum, agreed within 3% in two cells.", "at_300_k_w_per_m_k": 0.849, "its_standard_error_over_the_cells": 0.03, "by_cell_at_300_k_w_per_m_k": {"1": 0.819, "2": 0.953, "3": 0.831, "4": 0.759, "5": 0.89, "6": 0.841}, "thermal_diffusivity_at_300_k_mm2_per_s": 0.441, "by_temperature_w_per_m_k": {"100 K": 0.394, "150 K": 0.566, "200 K": 0.689, "250 K": 0.78, "300 K": 0.849, "400 K": 0.943, "500 K": 1.0, "600 K": 1.04}}, "minimum_thermal_conductivity": {"method": "Cahill and Pohl's formula, for comparison, with the speeds of sound from Voigt's averages of VASP's r²SCAN+rVV10 elastic constants. For those a learned potential proposed how the ions follow a strain.", "known_error": "For about 75 oxides and nitrides, the value at 300 K was a median 1.0 times the measured one, and 0.7 to 1.6 for eight in ten. Such cells' Young's moduli average about a fifth under the measured ones, so the speeds are probably a tenth low.", "longitudinal_and_transverse_speeds_km_per_s": [6.4, 3.74], "at_300_k_w_per_m_k": 1.2, "at_high_temperature_w_per_m_k": 1.4}, "thermodynamics": {"method": "Our harmonic sums over the same r²SCAN+rVV10 modes of our DFT code, at constant volume.", "known_error": "They weren't checked against measurements. They leave out anharmonicity, expansion, the glass transition and the configurational entropy.", "heat_capacity_j_per_g_k": {"100 K": 0.229, "150 K": 0.37, "200 K": 0.492, "250 K": 0.594, "300 K": 0.681, "400 K": 0.812, "500 K": 0.9, "600 K": 0.96}, "vibrational_entropy_at_300_k_j_per_k_and_mole_of_atoms": 13.4, "zero_point_energy_mev_per_atom": 105.0}, "vibrations": {"method": "Our sums over the same harmonic r²SCAN+rVV10 modes and Allen–Feldman diffusivities of our DFT code, with the cells pooled. A participation ratio is 1 where all atoms share a mode's energy equally.", "known_error": "They weren't checked against measurements. In four cells of various glasses, VASP's wavenumbers agreed within about 5 cm⁻¹ (root mean square). So small a cell describes the lowest band poorly, and overstates a localised mode's participation ratio.", "columns": ["per cent of the modes", "their mean diffusivity in mm²/s", "per cent of the conductivity at 300 K", "their mean participation ratio at Γ", "per cent of the infrared intensity at Γ, by the Born charges of every cell"], "by_wavenumber_per_cm": {"0 to 100": [4.5, 0.871, 14.8, 0.28, 0.3], "100 to 200": [11.8, 0.607, 26.2, 0.38, 1.3], "200 to 300": [12.3, 0.506, 21.2, 0.45, 2.0], "300 to 400": [12.4, 0.415, 15.7, 0.45, 4.1], "400 to 500": [11.2, 0.328, 9.7, 0.44, 7.5], "500 to 600": [7.4, 0.261, 4.3, 0.35, 5.3], "600 to 700": [7.0, 0.236, 3.0, 0.29, 5.6], "700 to 800": [6.8, 0.204, 2.0, 0.28, 7.3], "800 to 900": [5.7, 0.151, 1.0, 0.2, 10.2], "900 to 1000": [6.1, 0.137, 0.7, 0.14, 15.8], "1000 to 1100": [6.6, 0.193, 0.8, 0.16, 17.0], "1100 to 1200": [4.4, 0.22, 0.5, 0.12, 10.2], "1200 to 1300": [1.7, 0.137, 0.1, 0.07, 4.0], "1300 to 1400": [1.2, 0.124, 0.0, 0.04, 3.7], "1400 to 1500": [0.7, 0.091, 0.0, 0.03, 3.3], "1500 to 1600": [0.2, 0.029, 0.0, 0.02, 0.9], "1600 to 1700": [0.1, 0.041, 0.0, 0.02, 0.3], "1800 to 1900": [0.1, 0.012, 0.0, 0.02, 0.5], "1900 to 2000": [0.1, 0.071, 0.0, 0.03, 0.7]}}, "dielectric_response": {"method": "Perturbation theory in r²SCAN+rVV10 by our DFT code, on a shifted 2×2×2 mesh, with the ions' part from the harmonic modes at Γ. One soft mode can dominate that part in a cell, so these are medians over every cell.", "known_error": "These weren't themselves checked against measurements. In 356 oxide cells both constants were a median 2% above those of a method in VASP, whose static constant erred by about 25% against measured oxides. That one was 1.6 to 1.8 times too high for five of nine films with much La or Zr, and only 0.4 to 0.6 of the four highest measured constants, those of Nb₂O₅, SrTa₂O₆, LaLuO₃ and a bismuth borate.", "electronic_dielectric_constant": 2.75, "static_dielectric_constant": 6.45, "mean_born_charges_e": {"Al": 2.76, "B": 2.08, "N": -2.06, "O": -1.79, "Si": 3.23, "Y": 3.62}}, "notes_on_the_results": {"caution": ["In these cells, as last relaxed in r²SCAN+rVV10 by our DFT code, boron has only two neighbours within 2 Å at 4 of 39 sites. The learned potential's fast quench often leaves such atoms, which a real glass needn't have. In r²SCAN+rVV10, cells with them typically have a harmonic mode at 1,800 to 2,100 cm⁻¹, which cells without them lack."]}, "run_times": ["r²SCAN+rVV10 relaxation, perturbation theory with a field and Allen–Feldman sums in our DFT code, 6 runs (98 to 103 atoms): 390 to 441 s each on 16 vCPUs (AMD EPYC)."]}